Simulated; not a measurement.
{"formula": "CsEu(SO4)2", "space_group": "P-3", "property": "electric field gradients and quadrupole couplings", "method": {"name": "r²SCAN", "program": "dft", "known_error": "In our tests on 74 crystals, none a known magnet or with a U, 83 quadrupole couplings lay typically 10% from the measured ones, but small ones can be far off, and in four salts with nearly degenerate d orbitals Fe's Mössbauer splittings were mostly 1.6 to 3 times too large."}, "notes": ["The gradients are for atoms at rest. Vzz is the tensor's principal value of largest size. A coupling is the size of eQVzz/h, for the isotope's tabulated quadrupole moment Q (Stone, IAEA, INDC(NDS)-0833, 2021). A site's number counts its element's sites in the structure's order.", "Spin–orbit coupling is left out, which can move the gradients at and beside Eu. In our tests it moved some heavy elements' by next to nothing, and Bi's in Bi₂Se₃ by over half.", "The gradients are those of the magnetic state, whose order, uneven filling of the orbitals or slight distortion can give a site a gradient or an asymmetry that the structure's symmetry forbids. Where it makes a site's atoms differ, the largest is given. An NQR line leaves out the hyperfine field of that order, which would split it.", "The remaining notes are on the crystal's structure and ground state.", "r²SCAN puts Eu's filled 4f levels too high, which narrows the gap of a compound of divalent Eu or closes it, and its volume can be 5% too small. It also binds trivalent Eu too weakly, by about 0.6 eV for each Eu atom beyond its usual error, in our test against measurement.", "Beside the open 4f shell of trivalent Ce, Eu or Yb, the gap in r²SCAN usually opens at the 4f levels, and was 4 to 8 times too narrow in our tests on five oxides.", "r²SCAN can choose the wrong magnetic order, or give one to a crystal that really has none."], "caution": "The crystal's structure or ground state is in some doubt; see the notes after the results.", "values": {"sites": {"Cs": {"Vzz_1e21_V_per_m2": 5.16, "asymmetry": 0.0, "isotope": "133Cs", "quadrupole_coupling_size_MHz": 0.428, "highest_NQR_line_MHz": 0.092}, "Eu": {"Vzz_1e21_V_per_m2": null}, "S": {"Vzz_1e21_V_per_m2": -2.75, "asymmetry": 0.0, "isotope": "33S", "quadrupole_coupling_size_MHz": 4.61, "highest_NQR_line_MHz": 2.31}, "O1": {"Vzz_1e21_V_per_m2": 12.6, "asymmetry": 0.0, "Vzz_axis": "along c (towards a neighbouring S)", "isotope": "17O", "quadrupole_coupling_size_MHz": 7.77, "highest_NQR_line_MHz": 2.33}, "O2": {"Vzz_1e21_V_per_m2": 13.5, "asymmetry": 0.06, "Vzz_axis": "towards a neighbouring S", "isotope": "17O", "quadrupole_coupling_size_MHz": 8.38, "highest_NQR_line_MHz": 2.51}}}, "structure": {"cell": {"a": 5.382, "c": 8.744}, "sites": [["Cs", "1a", 0, 0, 0], ["Eu", "1b", 0, 0, 0.5], ["S", "2d", "1/3", "2/3", 0.2803], ["O", "2d", "1/3", "2/3", 0.1144], ["O", "6g", 0.1115, 0.3821, 0.3401]], "relaxed_in": "r²SCAN", "starting_structure": "a guess, made by putting other elements into another crystal's structure, and relaxing or resizing it with learned potentials"}, "ground_state": {"method": "r²SCAN", "program": "dft", "energy_above_hull_meV_per_atom": 0, "magnetic_order": "ferromagnetic", "kind_of_order_is_decided_in_this_method": false}, "notes_on_the_results": {"notes": ["In 10²¹ V/m², Vzz comes out as −5.21 (asymmetry 0.00) at Eu. That isn't given as a value, since the f shell isn't half full, and this calculation can't be relied on for which of its orbitals are filled.", "By Löwdin's projections, O1's p orbital along the axis of Vzz holds 1.44 electrons, and the two across it 1.75 each on average; O2's p orbital along the axis of Vzz holds 1.44 electrons, and the two across it 1.78 each on average. These counts move charge from anions to cations, so they compare only between sites with like neighbours, and to about 0.03 electron. In our tests such counts followed large changes of a gradient, but not always those of about 10%.", "The remaining notes are on the crystal's structure and ground state.", "Its Eu has a moment of about 6 μB, which marks it as trivalent, or nearly so. The real trivalent ion has no moment in its ground state, since its orbital moment, which is left out here, cancels its spin. r²SCAN also puts its one empty majority-spin 4f level at or just above the Fermi level, which closes any real gap or makes it far too narrow.", "The magnetic order is undecided, since the lowest states are too close to rank with confidence."]}, "run_times": {"this_property": ["r²SCAN single point with electric field gradients (12 atoms, 192 k-points, spin-polarised): 23 s on 16 vCPUs (Intel Xeon).", "r²SCAN single point (12 atoms, 192 k-points, spin-polarised): 27 s on 16 vCPUs (Intel Xeon).", "Together these used 13 vCPU-minutes."]}}